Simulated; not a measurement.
{"formula": "NiSnSe4", "space_group": "C2/m", "property": "relaxed structure and formation energy", "method": {"name": "r²SCAN+rVV10", "program": "dft", "known_error": "On layered crystals in our tests, it missed measured formation enthalpies by 0.08 eV per atom and volumes by 1.9% on average. Its competing phases and elements may have used any of our builds. Put on one zero, their energies agreed within 0.13 meV per atom in nine of ten, but about one magnetic run in fifty ended in another state."}, "notes": ["A learned potential took the relaxation's first steps, and DFT finished it. No distortion of lower symmetry was looked for, except any that an order of spins or orbitals brings, so the crystal may be unstable against one.", "The values with spin–orbit coupling rest on a further run, with no atom moved. All the others leave it out.", "The hull is built from a list of measured and predicted phases of these elements, in the same method. Most of those were relaxed by a learned potential and then loosely by DFT, which in a few left the potential's cell as it was.", "In our tests the cohesive energies of 22 transition metals missed by 0.4 eV per atom on average, and a compound carries its elements' errors in proportion.", "The states at the Fermi level are averaged over about 0.1 eV.", "A label such as Se1 counts that element's sites, in the structure's order.", "The formation energy is relative to ferromagnetic fcc Ni, grey Sn and trigonal Se.", "Our list of phases has no other structure of this formula, so none was compared."], "structure": {"cell": {"a": 11.377, "b": 3.705, "c": 6.372, "beta": 100.37}, "sites": [["Ni", "2a", 0, 0, 0], ["Sn", "2d", 0, 0.5, 0.5], ["Se", "4i", 0.1325, 0, 0.3454], ["Se", "4i", 0.3818, 0, 0.0979]], "relaxed_in": "r²SCAN+rVV10", "before_relaxation": {"source": "a calculated one from the Open Quantum Materials Database", "space_group": "P-1", "cell": {"a": 3.769, "b": 5.967, "c": 6.444, "alpha": 81.18, "beta": 89.8, "gamma": 73.86}, "sites": [["Ni", "1a", 0, 0, 0], ["Sn", "1f", 0.5, 0, 0.5], ["Se", "2i", 0.1158, 0.7359, 0.3387], ["Se", "2i", 0.3976, 0.2325, 0.1004]]}}, "values": {"formation_energy_eV_per_atom": -0.333, "energy_above_hull_meV_per_atom": 62, "cohesive_energy_eV_per_atom": 3.53, "band_gap_eV": 0.0, "states_at_fermi_level_per_eV_per_atom": 0.1, "unenhanced_sommerfeld_coefficient_mJ_per_K2_per_mol_of_atoms": 0.24, "density_g_per_cm3": 6.2, "volume_Å3_per_atom": 22.01, "magnetic_order": "none", "formation_energy_with_spin_orbit_eV_per_atom": -0.331, "band_gap_with_spin_orbit_eV": 0.0, "states_at_fermi_level_with_spin_orbit_per_eV_per_atom": 0.11, "dimensions_of_bonding": 2, "is_polar": false, "nearest_neighbours_Å": {"Ni–Se": 2.43, "Sn–Se": 2.67}, "neighbours": {"Ni": "6 Se (2 at 2.43 and 4 at 2.44 Å) [NiSe₆ octahedron, angles 81 to 99°]", "Sn": "6 Se (2 at 2.67 and 4 at 2.69 Å) [SnSe₆ octahedron, angles 82 to 98°]", "Se1": "1 Ni at 2.43 Å and 2 Sn at 2.69 Å", "Se2": "2 Ni at 2.44 Å and 1 Sn at 2.67 Å"}, "shortest_distances_of_other_pairs_Å": {"Ni–Sn": 3.69, "Ni–Ni": 3.7, "Sn–Sn": 3.7}, "lowest_mixture_of_other_formulas": [{"formula": "NiSe2", "space_group": "Pa-3", "share_of_atoms": 0.5, "formation_energy_eV_per_atom": -0.346, "structure_is_from": "the Materials Project"}, {"formula": "SnSe2", "space_group": "P-3m1", "share_of_atoms": 0.5, "formation_energy_eV_per_atom": -0.443, "structure_is_from": "the Materials Project"}], "energy_above_that_mixture_meV_per_atom": 62}, "notes_on_the_results": {"notes": ["The crystal's relaxation began in space group P-1 with 6 atoms in the primitive cell, and ended within 0.03 Å of the higher symmetry of space group C2/m.", "Through its 6 Se, Ni shares edges with 2 Ni and 4 Sn. Through its 6 Se, Sn shares edges with 4 Ni and 2 Sn.", "The strongest bonds, judged by their lengths, form layers, and the shortest contact between those is Se–Se at 3.48 Å.", "No lower state came from starting with parallel or opposed spins.", "It has no gap, as the valence and conduction bands overlap, by at least 0.36 eV.", "With spin–orbit coupling it has no gap, as the valence and conduction bands overlap by at least 0.35 eV. Without it there is none, as they overlap by at least 0.36 eV. The two overlaps come from different k-points, so a change in them needn't all be the coupling's."]}, "run_times": {"relaxation_and_ground_state": ["The learned potential PET-OMat, first guess at the structure, which DFT may not use (6 atoms): 9 s on 4 vCPUs (AMD EPYC).", "r²SCAN+rVV10 single point (6 atoms, 72 k-points, spin-polarised): 17 s on 4 vCPUs (AMD EPYC).", "r²SCAN+rVV10 single point, 9 runs (light settings): from 8 s (6 atoms, 384 k-points) to 20 s (12 atoms, 192 k-points, spin-polarised) on 16 vCPUs (AMD EPYC), summing to 2.1 min.", "r²SCAN+rVV10 relaxation, 3 runs (6 atoms): from 15 s (324 k-points, 6 steps) to 31 s (756 k-points, 5 steps) on 16 vCPUs (AMD EPYC), summing to 68 s.", "r²SCAN+rVV10 single point with band energies, 3 runs (6 atoms, 378 k-points): from 11 s (bands at 29 k-points) to 18 s (bands at 844 k-points) on 16 vCPUs (AMD EPYC), summing to 43 s.", "r²SCAN+rVV10 single point with density of states (6 atoms, 128 k-points, 1,024-point k-mesh for the density of states): 10 s on 16 vCPUs (AMD EPYC).", "r²SCAN+rVV10+SOC single point with density of states (6 atoms, 128 k-points, 1,024-point k-mesh for the density of states): 35 s on 16 vCPUs (AMD EPYC).", "r²SCAN+rVV10+SOC single point with band energies (6 atoms, 128 k-points, bands at 14 k-points): 12 s on 16 vCPUs (AMD EPYC).", "Together these used 81 vCPU-minutes."]}}